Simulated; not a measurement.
{"formula": "TiSn6F16", "space_group": "C2/c", "property": "lattice thermal conductivity", "of": {"temperature_K": 300}, "method": {"name": "the phonons' Boltzmann equation with three-phonon, four-phonon and isotope scattering, and wave-like tunnelling between branches, on forces from r²SCAN+rVV10", "program": "The DFT code, phono3py 4.13 and FourPhonon 1.3, with our own scripts for the force constants", "known_error": "In our tests near 300 K, some in PBEsol, crystals that were too anharmonic for this method or had imaginary modes came out at 0.3 to 4 times the measured value."}, "notes": ["The crystal is taken as perfectly ordered, and any mixing of its elements on one kind of site, as in a solid solution, would usually lower the conductivity, and greatly if their masses differ widely.", "An element's sites are numbered in the order in which the structure lists them.", "Wavevectors q are in the reciprocal axes of the conventional cell.", "The values leave out spin–orbit coupling.", "The remaining notes are on the crystal's structure and ground state.", "The gap of a halide in r²SCAN+rVV10 is typically 25 to 35% too narrow, by our tests."], "caution": "Some of these results are doubtful; see the notes after them.", "values": {"conductivity_W_per_m_K": null}, "structure": {"cell": {"a": 17.811, "b": 7.586, "c": 10.885, "beta": 90.97}, "sites": [["Ti", "4e", 0, 0.1709, 0.25], ["Sn", "8f", 0.0702, 0.331, 0.8929], ["Sn", "8f", 0.1437, 0.1048, 0.5295], ["Sn", "8f", 0.2073, 0.4103, 0.179], ["F", "8f", 0.0419, 0.1671, 0.093], ["F", "8f", 0.068, 0.346, 0.3008], ["F", "8f", 0.069, 0.0023, 0.797], ["F", "8f", 0.1307, 0.4947, 0.0116], ["F", "8f", 0.1504, 0.3594, 0.7504], ["F", "8f", 0.1607, 0.1593, 0.9541], ["F", "8f", 0.2202, 0.0068, 0.6575], ["F", "8f", 0.235, 0.1319, 0.4053]], "relaxed_in": "r²SCAN+rVV10", "starting_structure": "a calculated one from the Materials Project"}, "ground_state": {"method": "r²SCAN+rVV10", "program": "dft", "energy_above_hull_meV_per_atom": 0, "magnetic_order": "none"}, "notes_on_the_results": {"notes": ["The conductivity isn't settled, since at 300 K the calculated widths of its phonons are on average 29.8% of their frequencies, counting none as over 100%, and we trust this perturbation theory only up to 8%. Without four-phonon scattering, whose calculated rates are unsure once they are so high, the mean width would be 12.7%. The fitted force constants give no imaginary phonon.", "Much of the heat would pass by tunnelling between modes, which this method overestimates in a crystal of weakly bound layers, chains or molecules. The solution itself came to 0.62 W/(m K), as a mean over directions. That and the figures below may be far off, and count as no values. In our tests, crystals that were too anharmonic mostly came out at 0.4 to 0.9 times their measured conductivities, but CuI at 4 times. The force constants were fitted to the forces in 70 randomly displaced supercells, with Born charges found by perturbation theory with r²SCAN.", "By direction, the solution came to 0.58 W/(m K) along a, 0.58 along b and 0.71 along c. The lowest isn't settled, since much of it is tunnelling between modes, which this method overestimates across weakly bound layers or chains.", "The heat capacity is 2.30 MJ/(m³ K). In displacements as large as classical thermal motion's, the cubic forces are 21% of the harmonic ones. The strongest bonds set that figure, which says little of a loosely held atom. Over all the modes, most of which carry little heat, the phonons' widths are on average 29.8% of their frequencies, and would be 12.7% without four-phonon scattering. Four-phonon collisions make 38% of the scattering of those that carry the heat.", "Half of the heat is carried by phonons below 213 cm⁻¹, and nine tenths below 456, in a spectrum that reaches 612 and whose widest gap runs from 493 to 523. Half is carried by free paths of over 0.15 nm, in modes that hold 9.2% of the heat capacity. Half is carried by phonons that are faster than 0.84 km/s, and half by those that live longer than 0.17 ps. These medians follow whichever modes still carry the heat, so more scattering can raise them.", "By frequency, in steps of 100 cm⁻¹ from zero, the shares of the heat are 29, 19, 13, 19, 15 and 5%. By branch, counted from the lowest at each wavevector, the first 6 carry 3, 6, 2, 3, 1 and 0%, and the other 132 together 86%.", "These are the 8 modes with the largest shares of the heat on this mesh of 90 wavevectors, each with its number of equivalent wavevectors, its frequency, speed and lifetime, and their joint share: branch 2 at q = (1/3, 0, 0), ×2, 12 cm⁻¹, 1.9 km/s, 1.6 ps, 2.2%; branch 4 at q = (0, 1/5, 0), ×2, 25 cm⁻¹, 1.8 km/s, 0.61 ps, 1.2%; branch 1 at q = (1/3, 0, 0), ×2, 6 cm⁻¹, 0.94 km/s, 3.5 ps, 1.1%; branch 111 at q = (1/3, 0, 0), ×2, 346 cm⁻¹, 5.0 km/s, 0.16 ps, 1.1%; branch 2 at q = (0, 1/5, 0), ×2, 16 cm⁻¹, 1.8 km/s, 0.51 ps, 1.0%; branch 2 at q = (1/3, 1/5, 0), ×4, 20 cm⁻¹, 1.5 km/s, 0.42 ps, 0.9%; branch 121 at q = (1/3, 1/5, 0), ×4, 424 cm⁻¹, 3.4 km/s, 0.14 ps, 0.8%; branch 3 at q = (0, 0, 1/3), ×2, 19 cm⁻¹, 1.6 km/s, 0.30 ps, 0.6%. The modes nearest Γ also stand for the longer waves that the mesh misses, so their shares, and those of the lowest frequencies, depend on the mesh. The four-phonon rates are sampled at random, so the lifetime and share of a mode that is scattered mostly that way can be far off.", "It would be 11% higher without four-phonon scattering, the same with one isotope of each element, and the same by relaxation times. Tunnelling between modes gives 94% of it, or 0.58 W/(m K), which is left out of the shares of the heat above. In grains of 100 nm, whose walls scatter every phonon, it is 0.62 W/(m K), or 100% as much. That includes 0.58 W/(m K) of tunnelling, which was calculated again with the walls' scattering added to the modes' widths. Of the heat in those grains, tunnelling aside, half is carried below 213 cm⁻¹ and nine tenths below 456, and the lowest three branches carry 10%. Tunnelling isn't calculated again for the mean values without four-phonon scattering and with one isotope of each element, but is held at 0.58 W/(m K).", "By the fitted force constants, the lowest optical mode at Γ is 14 cm⁻¹, with 52% of its kinetic energy on Sn (27% on Sn1 and 23% on Sn2) and 47% on F (13% on F2 and 13% on F3); and the lowest mode of the waves that double the cell, at the zone-boundary point q = (1, 0, 0), is 12 cm⁻¹, with 67% of its kinetic energy on Sn (35% on Sn2 and 28% on Sn1) and 30% on F. Under 40 cm⁻¹ the fit can be off by tens of cm⁻¹, and can hide a weak instability. A mode can be low because its atoms are heavy, so these shares needn't show which atom is held most loosely.", "At 300 K its phonons are strongly damped. Heat then also shifts their frequencies, which is left out, and can change the value by a third or more.", "In its harmonic spectrum, by frozen waves, a mode at Γ or on the zone's boundary is too soft, beside the calculation's noise, to be sure of its frequency or that it's real."]}, "run_times": {"this_property": ["Drawing of randomly displaced supercells: 8 s on 4 vCPUs (AMD EPYC).", "r²SCAN+rVV10 single point, 74 runs: from 12 s (138 atoms, 2 k-points) to 99 s (230 atoms, 4 k-points) on 16 vCPUs, summing to 50 min.", "r²SCAN DFPT permittivity and Born charges with their ground state (46 atoms, 24 k-points, further k-points of its own for the field's response): 98 s on 16 vCPUs (AMD EPYC).", "phono3py and FourPhonon, phonon Boltzmann transport with three-phonon scattering and randomly sampled four-phonon processes, after a fit of force constants to given forces (46 atoms, 90 three-phonon q-points): 22 min on 16 vCPUs (AMD EPYC).", "Together these used 20 vCPU-hours."]}}